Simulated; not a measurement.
{"formula": "C18H10CuN4O4", "space_group": "P-1", "property": "surface energy and band edges", "of": {"face": "(1 0 0)", "terminations": ["H (out of OH), with CH3 (out of C4H6) at 1.03 Å, 2 C at 1.51 Å, CH at 1.93 Å, H (out of OH) at 2.28 Å and C at 2.42 Å beneath it as cut", "O (out of OH), with OH at 0.15 Å, C at 0.40 Å, H at 0.61 Å, C3H3 (out of C4H6) at 1.21 Å, 2 C at 1.69 Å, H at 1.80 Å, C at 2.01 Å, CH at 2.11 Å, O (out of OH) at 2.28 Å, OH at 2.43 Å and C at 2.60 Å beneath it as cut"]}, "method": {"name": "r²SCAN+rVV10 on a slab", "program": "dft"}, "notes": ["The cut isn't flat, but goes round some atoms.", "The cut breaks 0.9 Cu–O (1.99 Å) bonds per nm², for the two new faces together.", "The slab's two sides differ, so its energy and stress are their means, and any pair of numbers is in the order of the terminations.", "The slab is bare and stoichiometric. A learned potential (PET-OMat) chose its cut.", "The remaining notes are on the crystal's structure and ground state.", "r²SCAN binds monovalent Cu in oxides too weakly against divalent Cu and the metal, by about 0.1 eV for each Cu atom in our test against measurement. So it makes Cu₂O unstable against CuO and Cu, though the real one is stable.", "Without a U, the gap in r²SCAN+rVV10 of a compound with moments on an open d shell can be several times too narrow.", "r²SCAN+rVV10 can choose the wrong magnetic order, or give one to a crystal that really has none."], "caution": "Some of these results are doubtful; see the notes after them.", "structure": {"cell": {"a": 6.726, "b": 8.203, "c": 13.699, "alpha": 103.65, "beta": 95.37, "gamma": 93.64}, "sites": [["Cu", "2i", 0.0989, 0.5311, 0.4053], ["C", "2i", 0.0162, 0.5798, 0.8034], ["C", "2i", 0.0199, 0.1969, 0.4484], ["C", "2i", 0.0175, 0.0829, 0.5174], ["C", "2i", 0.0306, 0.7187, 0.9834], ["C", "2i", 0.0506, 0.8504, 0.1502], ["C", "2i", 0.1266, 0.0752, 0.8688], ["C", "2i", 0.1148, 0.6097, 0.9012], ["C", "2i", 0.1488, 0.2071, 0.0354], ["C", "2i", 0.169, 0.3492, 0.2151], ["C", "2i", 0.2567, 0.4128, 0.7361], ["C", "2i", 0.2518, 0.2416, 0.137], ["C", "2i", 0.2908, 0.5313, 0.9145], ["C", "2i", 0.3614, 0.4304, 0.8317], ["C", "2i", 0.3795, 0.7953, 0.406], ["C", "2i", 0.4295, 0.1721, 0.1622], ["C", "2i", 0.4242, 0.3259, 0.3346], ["C", "2i", 0.485, 0.7847, 0.7385], ["C", "2i", 0.4976, 0.043, 0.5477], ["O", "2i", 0.0197, 0.8547, 0.6435], ["O", "2i", 0.0721, 0.356, 0.4938], ["O", "2i", 0.32, 0.7094, 0.4671], ["O", "2i", 0.338, 0.7555, 0.3128], ["N", "2i", 0.0885, 0.4847, 0.7221], ["N", "2i", 0.1286, 0.7479, 0.0768], ["N", "2i", 0.2261, 0.1028, 0.9599], ["N", "2i", 0.2558, 0.3901, 0.3113], ["H", "2i", 0.0442, 0.1373, 0.5982], ["H", "2i", 0.1848, -0.0091, 0.8067], ["H", "2i", 0.1293, 0.8743, 0.2258], ["H", "2i", 0.3114, 0.3396, 0.6689], ["H", "2i", 0.3667, 0.5535, 0.9903], ["H", "2i", 0.3462, 0.8313, 0.7144], ["H", "2i", 0.4109, -0.009, 0.5979], ["H", "2i", 0.4961, 0.0867, 0.1036], ["H", "2i", 0.497, 0.3666, 0.8371], ["H", "2i", 0.4885, 0.36, 0.4131]], "relaxed_in": "r²SCAN+rVV10", "starting_structure": "a measured one from the Crystallography Open Database", "slab": {"atoms": 222, "thickness_A": 20.0, "surface_cell": {"a": 8.2, "b": 13.7, "gamma": 103.7}}}, "values": {"mean_surface_energy_J_per_m2": null, "ionisation_energy_eV": null, "electron_affinity_eV": null}, "ground_state": {"method": "r²SCAN+rVV10", "program": "dft", "energy_above_hull_meV_per_atom": 247, "magnetic_order": "antiferromagnetic"}, "notes_on_the_results": {"notes": ["As cut, the slab has an electric field inside, from a polar cut or from charge that passes between its sides, and it wasn't relaxed. Another termination of this face needn't have one. Such a field tilts a slab's levels, and makes its energy depend on its thickness. So its figures are unreliable, and none is given as a value.", "The remaining notes are on the crystal's structure and ground state.", "The crystal's relaxation moved far from the starting structure."], "on_the_method": {"known_error": "None applies, since it gives no value."}}, "run_times": {"this_property": ["The learned potential PET-OMat, first guess at the structure, which DFT may not use (74 atoms): 42 s on 4 vCPUs (Intel Xeon).", "The learned potential PET-OMat, screening and relaxations of candidate slabs, 8 runs: from 9 s (at most 96 atoms) to 14 min (at most 200 atoms, 1 face) on 16 vCPUs, summing to 49 min.", "r²SCAN+rVV10 relaxation in a fixed cell, 4 runs (spin-polarised, cell with vacuum): from 2.1 min (148 atoms, 3 k-points, 11 steps) to 8.8 min (148 atoms, 6 k-points, 16 steps) on 16 vCPUs, summing to 24 min.", "r²SCAN+rVV10 single point, 15 runs (spin-polarised): from 60 s (148 atoms, 6 k-points, cell with vacuum) to 26 min (222 atoms, 28 k-points, cell with vacuum) on 16 vCPUs, summing to 70 min.", "r²SCAN+rVV10 single point (222 atoms, 28 k-points, spin-polarised, cell with vacuum): 24 min on 32 vCPUs (Intel Xeon).", "r²SCAN+rVV10 single point with band energies, 3 runs (spin-polarised): from 65 s (74 atoms, 12 k-points, bands at 1 k-point) to 15 min (222 atoms, 6 k-points, bands at 17 k-points, cell with vacuum) on 16 vCPUs (Intel Xeon), summing to 24 min.", "HSE06 single point with band energies (74 atoms, 12 k-points, bands at 6 k-points, spin-polarised): 98 s on 32 vCPUs (AMD EPYC).", "HSE06 single point, 2 runs (148 atoms, 2 k-points, spin-polarised, cell with vacuum): 5.5 to 5.8 min each on 16 vCPUs (Intel Xeon).", "Together these used 61 vCPU-hours.", "These runs were for 4 cuts of its faces together."]}}